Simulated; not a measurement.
{"formula": "Mg2Mn12P7", "space_group": "P-6", "property": "orbital make-up of the electronic states", "method": {"name": "r²SCAN, with Löwdin's projections of the states", "program": "our DFT code", "known_error": "In our tests on 61 crystals, our DFT code and VASP agreed within 0.05 eV on a centre and 1 point on a share nine times in ten, but another choice of orbitals often changes a share by 10 to 60% of itself, and typically moves a centre by 0.1 eV, or by 0.3 for an early metal's d and 0.7 for a metal's p."}, "notes": ["Our DFT code projects the states on free atoms' orbitals, made orthogonal by Löwdin's method, and our own script averages over energy, so counts and shares are approximate.", "A shell's centre is the mean energy of the middle 80% of its filled states, over all its element's atoms, and its marks are the means around their 10% and 90% points. Its count includes its share of the bonds, so a formally empty shell has one too.", "Energies are from the Fermi level, and states are counted down to −12 eV, or −17 for P 3p. A shell may have gaps between its marks, so its centre is a mean and needn't be a level. Weight in a distant band can pull a mark far out, and the centre too.", "Densities of states are of both spins, and are converged to about 5%, except beside narrow peaks and in dips. Those at the Fermi level are averaged over about 0.1 eV, so beside a steep edge they take in its tail.", "The rest of the states lies in shells that aren't named, such as most elements' outer s, or in no orbital, as between the atoms. Most metals' empty p shells aren't projected on, so their neighbours' counts and shares take in part of that weight.", "The remaining notes are on the crystal's structure and ground state.", "r²SCAN can give a metal moments that are too large, or that the real one lacks, and can choose the wrong order.", "r²SCAN's large moments on Mn made several metals' volumes over 5% too large in our tests."], "caution": "The crystal's structure or ground state is in some doubt; see the notes after the results.", "values": {"filled_shells": {"Mn 3d": {"electrons_per_atom": 5.8, "centre_eV": -2.74, "lower_mark_eV": -5.3, "upper_mark_eV": -0.8}, "P 3p": {"electrons_per_atom": 4.1, "centre_eV": -5.04, "lower_mark_eV": -7.0, "upper_mark_eV": -2.0}}, "states_at_the_fermi_level_per_eV_per_atom": 0.31, "mean_states_per_eV_per_atom_in_ranges_from_the_fermi_level": {"−1.5 to 0 eV": 0.63, "−0.3 to 0 eV": 0.36, "0 to 0.3 eV": 0.52, "0 to 1.5 eV": 0.66}, "shares_at_the_fermi_level_percent": {"Mn 3d": 77, "P 3p": 10, "the rest": 13}, "states_at_the_fermi_level_per_eV_per_atom_of_its_element": {"Mn 3d": 0.42, "P 3p": 0.094}}, "structure": {"cell": {"a": 9.419, "c": 3.634}, "sites": [["Mg", "1a", 0, 0, 0], ["Mg", "1d", "1/3", "2/3", 0.5], ["Mn", "3j", 0.0966, 0.382, 0], ["Mn", "3j", 0.3871, 0.2194, 0], ["Mn", "3k", 0.055, 0.768, 0.5], ["Mn", "3k", 0.5328, 0.1021, 0.5], ["P", "1e", "2/3", "1/3", 0], ["P", "3j", 0.0892, 0.6258, 0], ["P", "3k", 0.2436, 0.0435, 0.5]], "relaxed_in": "r²SCAN", "starting_structure": "a calculated one from the Alexandria database"}, "ground_state": {"method": "r²SCAN", "program": "our DFT code", "energy_above_hull_meV_per_atom": 30, "magnetic_order": "antiferromagnetic"}, "notes_on_the_results": {"notes": ["Within 1.5 eV of the Fermi level the density of states, per eV and atom and averaged over about 0.1 eV, is highest (0.92) at the upper end of that range. Within 1.5 eV of the Fermi level it is lowest (0.31) at −0.05 eV.", "The remaining notes are on the crystal's structure and ground state.", "A non-collinear magnetic order, of which none was calculated, is likely to be lower.", "In its magnetic order, a distortion strains the crystal by up to 0.4% and shifts atoms by up to 0.05 Å, which is averaged out in the structure that is given."]}, "run_times": {"this_property": ["Our DFT code, r²SCAN single point with density of states (42 atoms, 120 k-points, 504-point k-mesh for the density of states, spin-polarised): 12 min on 16 vCPUs (AMD EPYC)."]}}